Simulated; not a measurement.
{"material": "amorphous SiO₂/largely crystalline HfO₂ with an oxide layer of 75% Zr and 25% La", "family": "dipole layers between amorphous silica and largely crystalline hafnia", "design": {"dopant": "La", "codopant": "Zr", "share": 75}, "added_cations_1e14_per_cm2": {"La": 1.81, "Zr": 5.44}, "method": "Learned potentials made this structure. NEP89 quenched the two films, and PET-MAD relaxed them, and then, with every mass set to 25 u, melted the middle of the stack at 5000 K, held it at 3200 K for 4.5 ps, cooled it to 1400 K in 9 ps and then to 100 K, and relaxed it. r²SCAN at 500 eV (PAW, Γ point, dipole correction) then relaxed it for up to 12 steps, towards 0.12 eV/Å. Atoms tagged 0 stayed where the potentials put them, and those tagged 2 moved as one body. The undoped stacks' and crystalline oxides' values were calculated beforehand in the DFT code, with the same PAW files. A threshold shift is the vacuum step of a blank, which is the same stack with a layer of HfO₂, less this stack's.", "check_against_measurements": "This method missed its check: for six elements, differences between mean shifts were 0.32 V off, where 0.25 was allowed and predicting no change gives 0.44. That supports a large change's direction, and not its size. The other quantities are unchecked. No measured shift was compared for Zr.", "limits": "There is no silicon channel, gate metal or fixed charge, and the layer was put at the interface by hand. The potentials have no explicit long-range electrostatics. PET-MAD's energies favour large dipoles more than r²SCAN's do, so it probably exaggerates differences between layers. The slab's free faces can set its gap. The melt's height is fixed by an assumed volume for each oxide, which the added thickness mostly repeats.", "note": "This is one small glass. Its step scatters from glass to glass by 0.6 to 1.2 V, depending on the layer, so only the mean of many is a prediction. A state's shares are as the DFT code divides it among the atoms, and another division would give other shares.", "zero_of_the_shifts": "The blank only adds HfO₂ to HfO₂, which should shift nothing, yet its vacuum step lies 0.26 ± 0.05 V from that of the stack with no layer, for an unknown cause. So the zero of these shifts is unsure by about that much, and those from the blank were mostly more negative than the measured ones. This layer's mean shift is negative from the blank and positive from the stack with no layer, so the calculation doesn't show which way it moves a threshold.", "threshold_shift_of_all_cells_V": {"mean": -0.254, "standard_error": 0.067, "cells": 128, "mean_from_the_stack_with_no_layer": 0.01}, "r2SCAN": {"vacuum_step_hafnia_less_silica_eV": -0.817, "slab_gap_eV": 4.278, "highest_filled_state_shares": {"O": 0.94, "Si": 0.01, "Hf": 0.0, "La": 0.0, "Zr": 0.04}, "lowest_empty_state_shares": {"O": 0.4, "Si": 0.0, "Hf": 0.6, "La": 0.0, "Zr": 0.0}, "threshold_shift_V": -1.005, "largest_force_left_eV_per_angstrom": 0.078, "dopants": {"La": {"effective_coordination_number": 6.1, "oxygen_bond_angstrom": 2.498, "share_of_its_oxygens_on_Si": 0.29, "share_of_its_oxygens_on_Hf": 0.57}, "Zr": {"effective_coordination_number": 4.73, "oxygen_bond_angstrom": 2.046, "share_of_its_oxygens_on_Si": 0.57, "share_of_its_oxygens_on_Hf": 0.26}}, "Si_O_Si_bridges": 41, "oxygens_on_one_Si": 14, "O_O_bonds": 0}, "structure_from_the_learned_potentials": {"cell_angstrom": [10.5, 10.5, 29.0], "elements": "O O Si O O O O O O Si Si Si Si O O Si O Si O O O Si Si O O Si O O Si O O O O Si O Si Si O O Si O O O O O O O O Si O O O Si O O O O Si Si Si Si O Si Si O O O O O Si O O Hf O O Hf O Hf Hf O O O Hf Hf O O Hf O Hf O Hf O O O Hf O Hf O O O O O Hf O O O O O O O O O O O O O O O O Hf O O Hf Hf O O O Hf O O Hf Hf O O O Hf O O Hf Hf O Hf Hf Hf O La O O O La Zr O Zr O O O O Zr O Zr O Zr O Zr O O O", "tags": "11001001010010001110111011101010100111100110100101100101011000010011101021212121212121112222221211111221222211121111211111121122221122221221212211111111111111111111111", "positions_angstrom": [[4.044, 0.95, 13.289], [4.322, 8.486, 9.784], [0.344, 5.976, 6.084], [9.718, 9.804, 5.272], [8.065, 2.254, 10.156], [4.152, 6.838, 7.771], [7.251, 0.693, 5.157], [9.335, 4.404, 10.961], [0.529, 8.757, 7.391], [6.723, 1.371, 10.443], [0.458, 9.596, 8.763], [3.5, 6.407, 6.344], [6.099, 6.537, 12.436], [6.832, 5.11, 6.634], [0.654, 3.058, 7.816], [5.507, 4.121, 6.502], [6.833, 10.476, 9.604], [9.624, 8.598, 11.281], [7.957, 5.617, 9.027], [6.113, 8.684, 7.776], [0.512, 8.443, 12.188], [4.259, 3.029, 9.238], [8.463, 5.716, 10.57], [4.323, 5.068, 5.887], [4.54, 3.214, 14.415], [3.334, 8.318, 15.218], [6.78, 7.189, 16.577], [5.189, 3.599, 8.01], [1.182, 2.062, 8.947], [5.562, 2.706, 5.63], [5.972, 8.114, 12.361], [8.28, 10.356, 7.36], [6.652, 0.872, 11.971], [6.818, 10.139, 8.043], [4.544, 0.043, 5.24], [1.688, 9.39, 12.813], [3.324, 5.333, 11.21], [2.832, 2.185, 9.019], [9.775, 9.331, 9.818], [5.759, 1.071, 5.794], [3.595, 9.379, 7.391], [4.664, 5.829, 12.012], [3.732, 4.352, 10.018], [9.48, 6.137, 7.014], [2.653, 4.558, 12.469], [8.721, 3.647, 7.364], [3.735, 7.748, 5.382], [1.77, 9.045, 9.628], [0.486, 8.895, 5.757], [0.387, 2.402, 10.335], [9.28, 7.065, 10.884], [1.92, 6.02, 6.562], [4.563, 8.34, 8.195], [9.337, 2.096, 12.439], [1.916, 9.595, 5.312], [7.141, 5.791, 11.475], [0.292, 7.362, 5.188], [2.872, 8.263, 10.491], [7.746, 2.792, 16.052], [8.717, 0.44, 5.889], [3.476, 9.358, 5.762], [0.119, 4.393, 5.605], [10.071, 3.192, 6.599], [9.395, 2.769, 10.981], [9.642, 1.796, 5.887], [0.574, 0.648, 8.387], [3.063, 8.978, 11.973], [2.877, 7.925, 16.708], [8.254, 2.856, 17.623], [8.234, 5.179, 7.501], [8.659, 9.506, 12.161], [5.866, 0.78, 7.39], [6.53, 5.939, 22.317], [1.563, 0.282, 18.053], [4.781, 7.052, 22.026], [6.698, 6.86, 18.529], [6.528, 4.566, 23.789], [4.734, 4.387, 19.682], [1.282, 3.275, 23.417], [4.744, 6.0, 18.316], [3.032, 4.566, 23.787], [8.547, 7.886, 19.07], [8.281, 8.525, 23.412], [3.001, 1.826, 18.226], [1.283, 9.78, 21.83], [8.554, 1.691, 15.224], [8.416, 4.22, 19.697], [10.019, 3.098, 19.833], [3.03, 5.939, 22.314], [3.03, 9.816, 23.789], [10.031, 0.692, 22.313], [10.031, 4.568, 23.789], [3.031, 2.125, 23.843], [6.531, 7.375, 23.841], [1.402, 9.71, 19.698], [1.282, 4.53, 21.833], [10.007, 6.839, 18.152], [10.048, 5.68, 20.107], [4.737, 3.045, 18.168], [7.77, 4.177, 15.316], [6.22, 8.582, 19.411], [8.279, 4.53, 21.834], [8.281, 3.275, 23.416], [1.305, 5.562, 18.064], [10.031, 2.127, 23.841], [3.03, 7.375, 23.839], [4.781, 1.804, 22.026], [10.031, 7.378, 23.84], [6.288, 2.104, 16.307], [10.062, 6.006, 16.117], [1.004, 7.873, 19.072], [8.279, 9.78, 21.829], [9.821, 10.059, 14.688], [10.026, 10.462, 20.064], [1.34, 3.056, 17.849], [2.954, 3.186, 19.863], [8.28, 7.055, 22.025], [2.979, 5.695, 20.177], [6.541, 5.674, 20.203], [6.466, 1.779, 18.391], [3.31, 8.526, 19.591], [6.634, 3.201, 19.806], [0.889, 4.352, 16.301], [6.53, 0.689, 22.316], [4.323, 9.556, 14.961], [3.025, 0.542, 20.172], [10.03, 9.818, 23.782], [1.282, 8.525, 23.413], [4.78, 9.777, 21.832], [1.282, 1.807, 22.026], [8.148, 9.721, 19.671], [1.19, 4.192, 19.714], [4.782, 4.528, 21.831], [6.532, 2.125, 23.842], [6.531, 9.816, 23.788], [4.781, 8.523, 23.415], [8.803, 7.337, 14.141], [8.28, 1.806, 22.025], [3.03, 0.69, 22.317], [2.873, 6.939, 18.482], [1.28, 7.055, 22.024], [4.752, 9.867, 19.738], [10.03, 5.94, 22.317], [4.782, 3.274, 23.414], [2.577, 6.668, 10.66], [10.086, 0.851, 16.866], [0.439, 2.735, 15.306], [5.314, 2.137, 10.095], [7.971, 0.297, 18.041], [1.999, 2.37, 13.645], [4.048, 5.076, 14.06], [6.51, 0.531, 20.194], [8.434, 0.553, 13.466], [1.345, 0.414, 12.766], [2.415, 4.759, 15.232], [10.07, 8.545, 16.924], [1.866, 8.732, 14.362], [4.732, 1.298, 15.224], [6.206, 5.897, 13.932], [5.343, 9.965, 12.92], [3.047, 1.631, 16.132], [10.313, 8.188, 15.035], [8.293, 5.526, 18.121], [7.784, 6.136, 15.316], [6.566, 0.094, 14.31], [3.839, 7.027, 14.447], [4.783, 0.502, 18.084]]}, "structure_after_r2SCAN": {"cell_angstrom": [10.5, 10.5, 29.0], "elements": "O O Si O O O O O O Si Si Si Si O O Si O Si O O O Si Si O O Si O O Si O O O O Si O Si Si O O Si O O O O O O O O Si O O O Si O O O O Si Si Si Si O Si Si O O O O O Si O O Hf O O Hf O Hf Hf O O O Hf Hf O O Hf O Hf O Hf O O O Hf O Hf O O O O O Hf O O O O O O O O O O O O O O O O Hf O O Hf Hf O O O Hf O O Hf Hf O O O Hf O O Hf Hf O Hf Hf Hf O La O O O La Zr O Zr O O O O Zr O Zr O Zr O Zr O O O", "tags": "11001001010010001110111011101010100111100110100101100101011000010011101021212121212121112222221211111221222211121111211111121122221122221221212211111111111111111111111", "positions_angstrom": [[3.934, 0.958, 13.308], [4.302, 8.487, 9.781], [0.344, 5.976, 6.084], [9.718, 9.804, 5.272], [8.01, 2.27, 10.144], [4.152, 6.838, 7.771], [7.251, 0.693, 5.157], [9.257, 4.428, 10.973], [0.529, 8.757, 7.391], [6.676, 1.379, 10.436], [0.458, 9.596, 8.763], [3.5, 6.407, 6.344], [5.994, 6.564, 12.415], [6.832, 5.11, 6.634], [0.654, 3.058, 7.816], [5.507, 4.121, 6.502], [6.812, 10.484, 9.602], [9.542, 8.63, 11.25], [7.932, 5.625, 9.018], [6.113, 8.684, 7.776], [0.434, 8.47, 12.138], [4.231, 3.039, 9.225], [8.382, 5.738, 10.576], [4.323, 5.068, 5.887], [4.35, 3.229, 14.391], [3.163, 8.355, 15.181], [6.535, 7.301, 16.509], [5.189, 3.599, 8.01], [1.155, 2.066, 8.959], [5.562, 2.706, 5.63], [5.854, 8.141, 12.33], [8.28, 10.356, 7.36], [6.568, 0.902, 11.968], [6.818, 10.139, 8.043], [4.544, 0.043, 5.24], [1.595, 9.433, 12.758], [3.244, 5.339, 11.169], [2.804, 2.19, 9.024], [9.742, 9.32, 9.773], [5.759, 1.071, 5.794], [3.595, 9.379, 7.391], [4.564, 5.842, 11.994], [3.696, 4.373, 9.978], [9.48, 6.137, 7.014], [2.545, 4.567, 12.41], [8.721, 3.647, 7.364], [3.735, 7.748, 5.382], [1.762, 9.071, 9.621], [0.486, 8.895, 5.757], [0.32, 2.43, 10.316], [9.185, 7.092, 10.89], [1.92, 6.02, 6.562], [4.563, 8.34, 8.195], [9.273, 2.13, 12.434], [1.916, 9.595, 5.312], [7.039, 5.82, 11.452], [0.292, 7.362, 5.188], [2.848, 8.272, 10.482], [7.568, 2.901, 15.982], [8.717, 0.44, 5.889], [3.476, 9.358, 5.762], [0.119, 4.393, 5.605], [10.071, 3.192, 6.599], [9.334, 2.793, 10.974], [9.642, 1.796, 5.887], [0.574, 0.648, 8.387], [2.995, 8.992, 11.963], [2.634, 8.016, 16.661], [8.06, 2.971, 17.557], [8.234, 5.179, 7.501], [8.585, 9.563, 12.109], [5.866, 0.78, 7.39], [6.306, 6.09, 22.26], [1.363, 0.401, 18.003], [4.557, 7.204, 21.969], [6.481, 7.009, 18.462], [6.305, 4.717, 23.732], [4.521, 4.528, 19.623], [1.058, 3.427, 23.36], [4.521, 6.136, 18.279], [2.808, 4.718, 23.73], [8.322, 8.02, 19.012], [8.057, 8.677, 23.356], [2.784, 1.958, 18.179], [1.06, 9.932, 21.773], [8.352, 1.772, 15.17], [8.198, 4.381, 19.645], [9.8, 3.26, 19.802], [2.806, 6.09, 22.257], [2.806, 9.967, 23.732], [9.807, 0.844, 22.256], [9.807, 4.72, 23.732], [2.807, 2.277, 23.786], [6.307, 7.526, 23.784], [1.19, 9.843, 19.649], [1.058, 4.681, 21.776], [9.802, 6.978, 18.114], [9.824, 5.833, 20.045], [4.522, 3.18, 18.113], [7.651, 4.283, 15.244], [5.996, 8.733, 19.334], [8.055, 4.682, 21.777], [8.057, 3.426, 23.359], [1.097, 5.689, 18.012], [9.807, 2.278, 23.784], [2.806, 7.526, 23.782], [4.557, 1.955, 21.969], [9.807, 7.529, 23.784], [6.095, 2.242, 16.241], [9.891, 6.148, 16.065], [0.789, 8.003, 19.044], [8.055, 9.931, 21.772], [9.734, 10.172, 14.654], [9.805, 10.585, 19.978], [1.142, 3.183, 17.803], [2.744, 3.327, 19.816], [8.056, 7.206, 21.968], [2.752, 5.835, 20.132], [6.333, 5.823, 20.14], [6.265, 1.923, 18.331], [3.097, 8.681, 19.516], [6.426, 3.352, 19.739], [0.699, 4.469, 16.24], [6.306, 0.841, 22.259], [4.19, 9.57, 14.964], [2.814, 0.696, 20.106], [9.806, 9.97, 23.725], [1.058, 8.677, 23.356], [4.556, 9.928, 21.775], [1.058, 1.958, 21.969], [7.919, 9.851, 19.618], [0.981, 4.334, 19.667], [4.558, 4.679, 21.774], [6.308, 2.276, 23.785], [6.308, 9.968, 23.731], [4.557, 8.674, 23.358], [8.626, 7.482, 14.139], [8.057, 1.957, 21.968], [2.806, 0.841, 22.26], [2.649, 7.073, 18.454], [1.056, 7.206, 21.967], [4.538, 10.02, 19.675], [9.806, 6.092, 22.26], [4.558, 3.426, 23.358], [2.516, 6.683, 10.612], [9.874, 0.953, 16.846], [0.225, 2.847, 15.289], [5.268, 2.138, 10.084], [7.741, 0.416, 17.99], [1.841, 2.411, 13.678], [3.915, 5.092, 14.028], [6.284, 0.688, 20.133], [8.319, 0.596, 13.445], [1.261, 0.456, 12.675], [2.226, 4.772, 15.151], [9.866, 8.677, 16.891], [1.732, 8.8, 14.311], [4.563, 1.302, 15.245], [6.068, 5.948, 13.918], [5.236, 9.993, 12.924], [2.844, 1.696, 16.072], [10.17, 8.281, 15.017], [8.076, 5.665, 18.034], [7.635, 6.254, 15.319], [6.464, 0.086, 14.306], [3.643, 7.032, 14.45], [4.586, 0.634, 17.997]]}, "run_times": ["melt and quench of 2 cells with the learned potential PET-MAD, 64 runs (167 atoms): 2,457 to 5,868 s each on 4 vCPUs (AMD EPYC, Intel Xeon).", "r²SCAN relaxation, 128 runs (167 atoms): 83 to 925 s each on 16 vCPUs (AMD EPYC, Intel Xeon).", "HSE06 single point, 4 runs (167 atoms): 431 to 597 s each on 16 vCPUs (AMD EPYC)."]}